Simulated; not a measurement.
{"formula": "MnFeS2", "space_group": "P-4m2", "property": "dielectric response", "method": {"name": "r²SCAN+U+rVV10 (U = 2.5 eV on Fe and 1.7 eV on Mn) finite displacements for the vibrations and the Born charges, by forces and Berry phases, and HSE06 perturbation theory for the electronic permittivity, at 0 K, in its magnetic order", "program": "dft", "known_error": "In our tests of this method on magnetic insulators in which HSE06 gave a value, most of them with a U, the electronic permittivity was typically 5% from the measured one (12 crystals, whose mean errors reached 10%), and the static one typically 7% (15, many measured at room temperature, whose mean errors reached 21%), but no tested crystal was made of layers or chains."}, "notes": ["Perturbation theory here doesn't take r²SCAN with spin, so the electronic permittivity is HSE06's, on the same structure.", "The indices and the reflectance, at normal incidence, hold well below the gap and above the vibrations, and the polarisability is by Clausius and Mossotti's relation. A single permittivity is a mean over directions, and the single index and the reflectance follow from the mean electronic permittivity. The principal indices are listed lowest first, and the birefringence is their spread.", "Tensors have x along a and y in the plane of a and b, and a Born tensor is that of the atom at its site's listed position, with a row for each direction of the field.", "The listed frequencies are harmonic, at Γ and transverse, with each degenerate set given once. Stability away from Γ wasn't calculated.", "The remaining notes are on the crystal's structure and ground state.", "r²SCAN's large moments can open a gap in a chalcogenide or pnictide of Fe, Co or Ni that is really a metal, as FeSe is, though a real gap may also be over twice as wide.", "r²SCAN+rVV10 can choose the wrong magnetic order, or give one to a crystal that really has none."], "caution": "Some of these results are doubtful; see the notes after them.", "values": {"static_permittivity": 10.2, "electronic_permittivity": 6.45, "ionic_permittivity": 3.74, "refractive_index": 2.54, "principal_refractive_indices": [2.305, 2.648, 2.648], "birefringence": 0.343, "reflectance_below_the_gap": 0.189, "electronic_polarisability_Å3_per_formula_unit": 12.0, "static_permittivity_tensor": [[11.6, 0, 0], [0, 11.6, 0], [0, 0, 7.4]], "electronic_permittivity_tensor": [[7.01, 0, 0], [0, 7.01, 0], [0, 0, 5.32]], "born_charges_e": [{"site": "Mn", "mean": 1.89, "tensor": [[2.19, 0, 0], [0, 2.19, 0], [0, 0, 1.29]]}, {"site": "Fe", "mean": 2.13, "tensor": [[2.4, 0, 0], [0, 2.4, 0], [0, 0, 1.59]]}, {"site": "S", "mean": -2.01, "tensor": [[-2.43, 0, 0], [0, -2.17, 0], [0, 0, -1.44]]}], "infrared_active_frequencies_cm-1": [107, 154, 257, 264, 312], "permittivity_that_each_adds": [0.05, 0.01, 0.65, 2.71, 0.32], "other_optical_frequencies_cm-1": [261], "highest_polar_longitudinal_frequency_cm-1": 352}, "structure": {"cell": {"a": 3.99, "c": 4.768}, "sites": [["Mn", "1a", 0, 0, 0], ["Fe", "1b", 0.5, 0.5, 0], ["S", "2g", 0, 0.5, 0.2588]], "relaxed_in": "r²SCAN+rVV10", "starting_structure": "a calculated one from the Alexandria database"}, "ground_state": {"method": "r²SCAN+rVV10", "program": "dft", "energy_above_hull_meV_per_atom": 111, "magnetic_order": "ferrimagnetic"}, "notes_on_the_results": {"notes": ["Those differ slightly, which adds to the error of any difference between the runs, and can by itself fail a check.", "In r²SCAN+rVV10 the gap is under 0.3 eV, so the crystal was relaxed again in r²SCAN+U+rVV10, with a U of 2.5 eV on Fe and 1.7 eV on Mn. These results are for that crystal, and the structure that is given is the one from which it began. The new cell is 2.5% larger, and its gap on the k-mesh is 1.40 eV.", "Of the 3.74 that the ions add to the mean permittivity, 2.71 comes from the vibration at 264 cm⁻¹ (kinetic energy 64% S and 31% Fe), 0.65 from that at 257 cm⁻¹ (63% S, 21% Mn and 15% Fe) and 0.32 from that at 312 cm⁻¹ (75% S and 24% Mn). The polar vibrations' mean frequency, weighted by what each adds and taken over inverse squares, is 266 cm⁻¹. That leaves out those under 257 cm⁻¹, which together add only 0.06.", "The lowest optical vibration's kinetic energy is 53% Fe and 47% Mn, and the highest one's 75% S and 24% Mn.", "In r²SCAN+U+rVV10 the crystal relaxed again to a c axis 11% shorter than the given structure's. So the given structure's own values may differ.", "In this method a strain lowers the structure's energy, so it is mechanically unstable, and these values are for it undistorted.", "Where the gap without exact exchange is narrow or closed, as it is here, HSE06's electronic permittivity can be far off.", "For comparison, the crystal was relaxed again and calculated wholly in PBEsol, with a U of 3.5 eV on Fe and 3.9 eV on Mn, without dispersion forces. Against the new cell's, its volume there is 0.4% smaller. Its gap on the k-mesh is then 1.22 eV. That gives a mean electronic permittivity of 7.53 and a static one of 10.8, with the lowest vibration at 115 cm⁻¹. That relaxation, and any run in PBEsol with phonons or Berry phases, count in this record's times, but not in its values.", "The remaining notes are on the crystal's structure and ground state.", "The crystal's relaxation moved far from the starting structure.", "Another structure of this formula, one from Alexandria in space group P4/mmm, lies 26 meV per atom below the crystal."]}, "run_times": {"this_property": ["r²SCAN+U+rVV10 single point, 4 runs (4 atoms, spin-polarised): from 4 s to 6 s (both of those: 108 k-points) on 4 vCPUs (AMD EPYC), summing to 18 s.", "r²SCAN+U+rVV10 search for the lowest filling of the orbitals, 2 runs (4 atoms, spin-polarised, light settings): 4 s (36 k-points) and 23 s (32 k-points) on 4 vCPUs (AMD EPYC).", "r²SCAN+U+rVV10 relaxation, 3 runs (4 atoms, spin-polarised): from 7 s (108 k-points, 2 steps) to 16 s (432 k-points, 5 steps) on 4 vCPUs (AMD EPYC), summing to 32 s.", "r²SCAN+U+rVV10 single point with band energies, 3 runs (4 atoms, 432 k-points, spin-polarised): from 10 s (bands at 9 k-points) to 12 s (bands at 88 k-points) on 4 vCPUs (AMD EPYC), summing to 33 s.", "r²SCAN+U+rVV10 finite-difference Γ-point phonons with their ground state (4 atoms, 200 k-points, spin-polarised): 45 s on 16 vCPUs (AMD EPYC).", "r²SCAN+U+rVV10 single point with Berry-phase polarisation, 8 runs (4 atoms, 7×7×7 k-mesh, spin-polarised): 8 to 30 s each on 4 vCPUs (AMD EPYC), summing to 2.0 min.", "HSE06 single point (4 atoms, 48 k-points, spin-polarised): 27 s on 16 vCPUs (Intel Xeon).", "HSE06 DFPT permittivity and Born charges with their ground state (4 atoms, 48 k-points, further k-points of its own for the field's response, spin-polarised): 72 s on 16 vCPUs (Intel Xeon).", "PBEsol+U single point, 3 runs (4 atoms, 108 k-points, spin-polarised): 4 to 5 s each on 4 vCPUs (AMD EPYC), summing to 14 s.", "PBEsol+U search for the lowest filling of the orbitals, 2 runs (4 atoms, spin-polarised, light settings): 2 s (32 k-points) and 19 s (36 k-points) on 4 vCPUs (AMD EPYC).", "PBEsol+U single point, 3 runs (4 atoms, spin-polarised): from 4 s (5×5×5 k-mesh, light settings) to 5 s (108 k-points) on 4 vCPUs (AMD EPYC), summing to 13 s.", "PBEsol+U relaxation, 2 runs (4 atoms, spin-polarised): 10 s (108 k-points, 8 steps) and 14 s (490 k-points, 5 steps) on 4 vCPUs (AMD EPYC).", "PBEsol+U single point with band energies, 3 runs (4 atoms, 490 k-points, spin-polarised): from 7 s (bands at 22 k-points) to 9 s (bands at 90 k-points) on 4 vCPUs (AMD EPYC), summing to 24 s.", "PBEsol+U DFPT Γ-point phonons, permittivity and Born charges with their ground state (4 atoms, 192 k-points, further k-points of its own for the field's response, spin-polarised): 55 s on 4 vCPUs (AMD EPYC).", "Together these used 64 vCPU-minutes."]}}